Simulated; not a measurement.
{"formula": "TiAg", "space_group": "P4/nmm", "property": "relaxed structure and ground state", "method": {"name": "PBEsol", "program": "dft", "in_general": "The crystal is relaxed with density functional theory in a plane-wave PAW code, using PBEsol, a GGA functional, with spin. DFT starts from a learned potential's guess (PET-MAD or PET-OMat) where that lies near the starting structure, and from the starting structure too where the guess goes far. A few collinear magnetic orders are tried wherever a moment survives, and the relaxation keeps the starting symmetry unless such an order lowers it. All this is at 0 K, for perfectly ordered crystals, without zero-point energy, spin–orbit coupling, a Hubbard U or long-range dispersion forces."}, "values": {"volume_Å3_per_atom": 16.61, "density_g_per_cm3": 7.79, "formation_energy_eV_per_atom": -0.078, "band_gap_eV": 0.0, "magnetic_order": "none"}, "structure": {"origin_choice": 2, "cell": {"a": 2.874, "c": 8.045}, "sites": [["Ti", "2c", 0.25, 0.25, 0.1167], ["Ag", "2c", 0.25, 0.25, 0.6271]], "relaxed_in": "PBEsol", "starting_structure": "a calculated one from the Materials Project", "before_relaxation": {"space_group": "P4/nmm", "origin_choice": 2, "cell": {"a": 2.904, "c": 8.133}, "sites": [["Ti", "2c", 0.25, 0.25, 0.1165], ["Ag", "2c", 0.25, 0.25, 0.6267]]}}, "notes_on_the_results": {"notes": ["Relaxed TiAg: space group P4/nmm, 4 atoms in the primitive cell, 16.61 Å³ per atom, 7.79 g/cm³", "Neighbours: Ti has 8 Ti (4 at 2.77 and 4 at 2.87 Å) and 4 Ag at 2.89 Å [cuboctahedron]. Ag has 8 Ag (4 at 2.87 and 4 at 2.88 Å) and 4 Ti at 2.89 Å [cuboctahedron].", "Formation energy: −0.078 eV per atom, from ω-Ti (space group P6/mmm; PBEsol puts this form 14 meV per atom lower than hcp Ti) and fcc Ag (space group Fm-3m).", "Magnetism: no moments. No lower state came from starting with parallel spins.", "Band gap (PBEsol): none, so it is a metal. The density of states at the Fermi level, averaged over about 0.1 eV, is 0.37 per eV per atom."]}, "run_times": {"this_calculation": ["PBEsol single point, 4 runs (4 atoms): from 4 s (432 k-points, light settings) to 7 s (432 k-points, spin-polarised, light settings) on 4 vCPUs (AMD EPYC), summing to 22 s.", "PBEsol relaxation, 2 runs (4 atoms): 9 s (588 k-points, 6 steps) and 16 s (3,072 k-points, 5 steps) on 4 vCPUs (AMD EPYC).", "PBEsol single point with band energies (4 atoms, 726 k-points, bands at 288 k-points): 9 s on 4 vCPUs (AMD EPYC).", "Together these used 3.7 vCPU-minutes."]}}